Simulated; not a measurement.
{"material": "amorphous SiO₂/largely crystalline HfO₂ with an oxide layer of 75% Zr and 25% Ge", "family": "dipole layers between amorphous silica and largely crystalline hafnia", "design": {"dopant": "Zr", "codopant": "Ge", "share": 25}, "added_cations_1e14_per_cm2": {"Ge": 1.81, "Zr": 5.44}, "method": "Learned potentials made this structure. NEP89 quenched the two films, and PET-MAD relaxed them, and then, with every mass set to 25 u, melted the middle of the stack at 5000 K, held it at 3200 K for 4.5 ps, cooled it to 1400 K in 9 ps and then to 100 K, and relaxed it. r²SCAN at 500 eV (PAW, Γ point, dipole correction) then relaxed it for up to 12 steps, towards 0.12 eV/Å. Atoms tagged 0 stayed where the potentials put them, and those tagged 2 moved as one body. The undoped stacks' and crystalline oxides' values were calculated beforehand in the DFT code, with the same PAW files. A threshold shift is the vacuum step of a blank, which is the same stack with a layer of HfO₂, less this stack's.", "check_against_measurements": "This method missed its check: for six elements, differences between mean shifts were 0.32 V off, where 0.25 was allowed and predicting no change gives 0.44. That supports a large change's direction, and not its size. The other quantities are unchecked. No measured shift was compared for Ge. No measured shift was compared for Zr.", "limits": "There is no silicon channel, gate metal or fixed charge, and the layer was put at the interface by hand. The potentials have no explicit long-range electrostatics. PET-MAD's energies favour large dipoles more than r²SCAN's do, so it probably exaggerates differences between layers. The slab's free faces can set its gap. The melt's height is fixed by an assumed volume for each oxide, which the added thickness mostly repeats.", "note": "This is one small glass. Its step scatters from glass to glass by 0.6 to 1.2 V, depending on the layer, so only the mean of many is a prediction. A state's shares are as the DFT code divides it among the atoms, and another division would give other shares.", "zero_of_the_shifts": "The blank only adds HfO₂ to HfO₂, which should shift nothing, yet its vacuum step lies 0.26 ± 0.05 V from that of the stack with no layer, for an unknown cause. So the zero of these shifts is unsure by about that much, and those from the blank were mostly more negative than the measured ones. This layer's mean shift is negative from the blank and positive from the stack with no layer, so the calculation doesn't show which way it moves a threshold.", "threshold_shift_of_all_cells_V": {"mean": -0.097, "standard_error": 0.07, "cells": 127, "mean_from_the_stack_with_no_layer": 0.168}, "r2SCAN": {"vacuum_step_hafnia_less_silica_eV": -1.82, "slab_gap_eV": 4.16, "highest_filled_state_shares": {"Si": 0.0, "O": 0.95, "Hf": 0.04, "Zr": 0.01, "Ge": 0.0}, "lowest_empty_state_shares": {"Si": 0.0, "O": 0.4, "Hf": 0.6, "Zr": 0.0, "Ge": 0.0}, "threshold_shift_V": -0.032, "largest_force_left_eV_per_angstrom": 0.084, "dopants": {"Ge": {"effective_coordination_number": 3.98, "oxygen_bond_angstrom": 1.756, "share_of_its_oxygens_on_Si": 0.14, "share_of_its_oxygens_on_Hf": 0.29}, "Zr": {"effective_coordination_number": 4.86, "oxygen_bond_angstrom": 2.066, "share_of_its_oxygens_on_Si": 0.23, "share_of_its_oxygens_on_Hf": 0.58}}, "Si_O_Si_bridges": 45, "oxygens_on_one_Si": 6, "O_O_bonds": 0}, "structure_from_the_learned_potentials": {"cell_angstrom": [10.5, 10.5, 29.0], "elements": "Si Si Si O O O O O Si O O O O O O O O O Si O Si O O O Si O O O O O Si O Si O O Si Si O Si Si Si O O O Si O O O Si O O Si O Si Si O O O O O O O O Si O O O Si Si O Si Si Hf O O Hf Hf O Hf O O O O O O Hf O Hf O Hf Hf O O Hf Hf O O O O Hf O O Hf O O O O Hf Hf Hf O Hf O O O O O Hf O O O O O Hf O Hf Hf O Hf O O O Hf O Hf O O O O O Hf O O O O O O O Zr O O O Zr Zr Zr Ge O O O Zr Ge O O O Zr O O O", "tags": "101000110010010110110100101010110101100011110110011011010001100101011000122122212221121222221212122211121121112211112121112121221111222221211121111111111111111111111111", "positions_angstrom": [[4.849, 8.047, 11.281], [5.356, 6.507, 5.78], [5.487, 1.664, 9.134], [4.18, 5.397, 5.619], [1.628, 4.806, 5.547], [1.114, 8.47, 7.714], [4.475, 2.444, 10.159], [3.8, 4.282, 13.108], [8.049, 5.33, 5.992], [6.78, 2.412, 8.444], [9.82, 1.547, 12.889], [6.089, 2.103, 5.928], [2.906, 4.525, 7.843], [2.602, 2.279, 12.101], [0.042, 10.028, 5.915], [8.279, 2.746, 11.028], [5.003, 6.628, 12.069], [6.75, 5.894, 5.186], [2.87, 5.589, 9.134], [5.752, 9.192, 11.977], [1.043, 8.726, 6.122], [5.413, 7.932, 9.751], [2.514, 9.02, 5.562], [9.442, 9.755, 8.248], [0.403, 2.084, 9.263], [4.476, 9.098, 7.466], [3.256, 8.372, 11.224], [7.927, 3.803, 6.5], [2.954, 0.288, 10.45], [8.487, 1.21, 6.697], [9.017, 4.0, 10.32], [1.9, 2.541, 9.62], [0.017, 8.71, 8.872], [9.839, 4.8, 11.439], [3.513, 2.834, 5.906], [3.018, 1.885, 10.564], [9.065, 1.37, 11.49], [0.571, 7.324, 5.461], [4.574, 1.642, 6.279], [4.758, 7.742, 8.3], [2.295, 3.582, 13.038], [10.239, 1.119, 10.378], [6.003, 0.432, 10.029], [5.963, 1.224, 12.687], [0.358, 5.767, 5.9], [10.018, 3.403, 9.192], [0.894, 9.14, 10.146], [5.62, 6.753, 7.362], [9.351, 6.058, 8.426], [1.456, 5.788, 9.99], [8.388, 5.17, 9.429], [4.083, 9.208, 5.885], [5.91, 4.073, 12.026], [0.665, 5.709, 11.432], [9.804, 0.37, 7.119], [9.708, 7.378, 9.268], [4.896, 7.964, 5.161], [0.142, 5.61, 7.521], [4.504, 1.344, 7.884], [8.044, 0.12, 11.556], [3.884, 5.08, 10.344], [0.369, 1.413, 7.824], [4.37, 0.25, 5.461], [4.699, 5.062, 11.776], [9.456, 5.36, 5.165], [0.272, 7.121, 12.142], [3.315, 7.041, 8.466], [2.133, 9.535, 11.096], [6.411, 0.132, 11.592], [8.207, 6.273, 7.312], [3.06, 4.377, 6.22], [7.349, 2.369, 6.908], [8.312, 7.611, 19.216], [9.964, 5.263, 23.783], [6.467, 8.07, 23.839], [8.326, 0.249, 19.613], [1.217, 9.221, 23.408], [9.966, 0.013, 23.784], [8.214, 3.971, 23.412], [0.671, 5.362, 17.623], [1.216, 7.751, 22.017], [1.214, 5.227, 21.825], [2.964, 5.264, 23.779], [9.569, 9.037, 19.975], [9.43, 7.913, 17.37], [2.966, 1.388, 22.309], [9.753, 6.304, 20.236], [8.218, 9.22, 23.412], [6.462, 2.821, 23.839], [6.465, 1.384, 22.314], [1.215, 3.971, 23.407], [8.213, 2.5, 22.026], [6.359, 1.104, 20.018], [2.966, 6.638, 22.309], [8.472, 4.406, 19.878], [4.724, 10.477, 21.826], [6.869, 1.972, 16.599], [2.966, 8.074, 23.834], [4.721, 5.228, 21.827], [4.716, 3.971, 23.409], [2.801, 1.214, 20.222], [2.48, 3.974, 19.49], [1.046, 9.488, 19.971], [8.216, 7.75, 22.023], [0.026, 6.148, 14.93], [5.323, 4.36, 17.793], [8.215, 5.224, 21.829], [9.304, 6.018, 16.549], [0.047, 9.636, 16.646], [1.346, 2.398, 19.358], [4.718, 7.752, 22.021], [9.963, 1.385, 22.312], [3.156, 9.142, 20.05], [10.407, 3.799, 19.782], [4.692, 7.025, 15.217], [6.589, 6.587, 20.181], [8.215, 10.475, 21.829], [6.156, 2.634, 18.373], [6.465, 5.261, 23.786], [9.103, 0.199, 17.74], [3.175, 6.373, 20.087], [4.812, 6.771, 18.025], [1.214, 10.477, 21.825], [8.776, 1.993, 16.723], [9.969, 8.073, 23.835], [4.462, 0.153, 19.608], [4.719, 9.221, 23.41], [1.213, 2.5, 22.018], [1.194, 5.584, 19.59], [2.295, 7.4, 13.835], [9.859, 0.762, 15.508], [2.196, 7.842, 16.59], [6.467, 6.635, 22.313], [4.716, 2.502, 22.02], [9.965, 6.636, 22.311], [6.466, 0.011, 23.788], [2.967, 0.014, 23.778], [9.608, 3.794, 16.225], [2.964, 2.824, 23.833], [7.129, 9.187, 19.152], [5.014, 5.438, 19.587], [1.252, 10.28, 18.176], [9.966, 2.823, 23.836], [10.225, 1.099, 20.196], [1.812, 0.038, 15.612], [4.098, 9.803, 17.739], [8.242, 5.593, 18.316], [1.691, 2.408, 17.301], [5.378, 2.863, 13.697], [1.532, 2.913, 14.311], [10.444, 8.961, 14.551], [2.784, 5.162, 15.717], [0.726, 0.601, 13.919], [1.216, 4.036, 16.154], [3.232, 7.966, 18.343], [2.983, 6.884, 15.332], [4.146, 1.841, 15.114], [1.274, 7.652, 19.116], [7.525, 6.368, 15.862], [3.279, 0.968, 16.596], [0.546, 7.459, 13.853], [1.553, 9.99, 12.527], [1.555, 4.852, 12.458], [6.092, 4.104, 14.974], [5.753, 5.656, 16.163], [8.282, 2.523, 18.728], [6.452, 3.909, 19.997], [4.382, 1.721, 18.274]]}, "structure_after_r2SCAN": {"cell_angstrom": [10.5, 10.5, 29.0], "elements": "Si Si Si O O O O O Si O O O O O O O O O Si O Si O O O Si O O O O O Si O Si O O Si Si O Si Si Si O O O Si O O O Si O O Si O Si Si O O O O O O O O Si O O O Si Si O Si Si Hf O O Hf Hf O Hf O O O O O O Hf O Hf O Hf Hf O O Hf Hf O O O O Hf O O Hf O O O O Hf Hf Hf O Hf O O O O O Hf O O O O O Hf O Hf Hf O Hf O O O Hf O Hf O O O O O Hf O O O O O O O Zr O O O Zr Zr Zr Ge O O O Zr Ge O O O Zr O O O", "tags": "101000110010010110110100101010110101100011110110011011010001100101011000122122212221121222221212122211121121112211112121112121221111222221211121111111111111111111111111", "positions_angstrom": [[5.023, 8.088, 11.205], [5.356, 6.507, 5.78], [5.538, 1.619, 9.118], [4.18, 5.397, 5.619], [1.628, 4.806, 5.547], [1.114, 8.47, 7.714], [4.592, 2.395, 10.208], [4.213, 4.208, 12.82], [8.049, 5.33, 5.992], [6.78, 2.412, 8.444], [10.234, 1.451, 12.918], [6.089, 2.103, 5.928], [2.906, 4.525, 7.843], [2.682, 2.175, 12.077], [0.042, 10.028, 5.915], [8.626, 2.804, 11.258], [5.217, 6.655, 11.949], [6.75, 5.894, 5.186], [2.954, 5.58, 9.105], [5.91, 9.238, 11.925], [1.043, 8.726, 6.122], [5.551, 7.96, 9.671], [2.514, 9.02, 5.562], [9.442, 9.755, 8.248], [0.528, 2.097, 9.252], [4.476, 9.098, 7.466], [3.422, 8.337, 11.057], [7.927, 3.803, 6.5], [3.061, 0.234, 10.295], [8.487, 1.21, 6.697], [9.229, 4.087, 10.458], [2.058, 2.506, 9.545], [0.017, 8.71, 8.872], [9.995, 5.051, 11.509], [3.513, 2.834, 5.906], [3.123, 1.813, 10.506], [9.36, 1.355, 11.578], [0.571, 7.324, 5.461], [4.574, 1.642, 6.279], [4.758, 7.742, 8.3], [2.696, 3.6, 12.921], [10.432, 1.105, 10.374], [6.165, 0.41, 9.977], [6.184, 1.317, 12.568], [0.358, 5.767, 5.9], [10.242, 3.474, 9.347], [0.954, 9.105, 10.128], [5.62, 6.753, 7.362], [9.351, 6.058, 8.426], [1.589, 5.79, 9.986], [8.49, 5.117, 9.466], [4.083, 9.208, 5.885], [6.327, 4.233, 11.733], [0.929, 5.778, 11.478], [9.804, 0.37, 7.119], [9.711, 7.379, 9.271], [4.896, 7.964, 5.161], [0.142, 5.61, 7.521], [4.504, 1.344, 7.884], [8.257, 0.164, 11.57], [4.091, 5.087, 10.195], [0.369, 1.413, 7.824], [4.37, 0.25, 5.461], [5.019, 5.105, 11.537], [9.456, 5.36, 5.165], [0.832, 7.204, 12.247], [3.315, 7.041, 8.466], [2.276, 9.473, 10.968], [6.62, 0.162, 11.537], [8.207, 6.273, 7.312], [3.06, 4.377, 6.22], [7.349, 2.369, 6.908], [9.493, 7.988, 19.162], [11.179, 5.659, 23.675], [7.683, 8.466, 23.73], [9.503, 0.632, 19.54], [2.433, 9.617, 23.299], [11.181, 0.409, 23.676], [9.43, 4.367, 23.304], [1.819, 5.716, 17.56], [2.431, 8.147, 21.909], [2.43, 5.623, 21.717], [4.18, 5.66, 23.67], [10.773, 9.423, 19.884], [10.478, 8.2, 17.302], [4.181, 1.784, 22.2], [10.95, 6.699, 20.142], [9.433, 9.616, 23.304], [7.678, 3.217, 23.731], [7.68, 1.78, 22.206], [2.431, 4.367, 23.299], [9.429, 2.896, 21.917], [7.525, 1.494, 19.919], [4.182, 7.033, 22.201], [9.635, 4.731, 19.809], [5.94, 10.873, 21.718], [8.028, 2.42, 16.488], [4.182, 8.47, 23.726], [5.936, 5.624, 21.719], [5.932, 4.367, 23.301], [4.008, 1.606, 20.111], [3.686, 4.4, 19.383], [2.241, 9.919, 19.852], [9.432, 8.146, 21.915], [1.145, 6.294, 14.938], [6.446, 4.722, 17.67], [9.43, 5.62, 21.72], [10.301, 6.291, 16.488], [1.127, 9.899, 16.573], [2.549, 2.831, 19.307], [5.934, 8.148, 21.912], [11.179, 1.781, 22.203], [4.333, 9.53, 19.927], [11.588, 4.184, 19.727], [5.711, 7.436, 15.038], [7.753, 6.987, 20.076], [9.43, 10.871, 21.721], [7.277, 3.004, 18.257], [7.68, 5.657, 23.678], [10.29, 0.536, 17.703], [4.358, 6.792, 19.987], [5.911, 7.118, 17.867], [2.43, 10.872, 21.717], [9.918, 2.332, 16.68], [11.184, 8.469, 23.727], [5.658, 0.515, 19.473], [5.935, 9.617, 23.301], [2.429, 2.896, 21.91], [2.368, 6.002, 19.492], [3.179, 7.662, 13.691], [10.819, 0.995, 15.447], [3.277, 8.221, 16.451], [7.682, 7.031, 22.204], [5.932, 2.898, 21.911], [11.18, 7.032, 22.202], [7.682, 0.407, 23.68], [4.182, 0.41, 23.669], [10.698, 4.141, 16.253], [4.179, 3.219, 23.725], [8.306, 9.576, 19.103], [6.178, 5.837, 19.459], [2.485, 10.619, 18.004], [11.182, 3.219, 23.728], [11.458, 1.468, 20.088], [2.751, 0.327, 15.385], [5.221, 10.145, 17.6], [9.393, 5.93, 18.282], [2.765, 2.773, 17.247], [6.003, 3.106, 13.504], [2.174, 3.083, 14.343], [11.299, 9.083, 14.653], [3.9, 5.519, 15.571], [1.452, 0.834, 13.778], [2.305, 4.438, 16.085], [4.362, 8.348, 18.202], [4.003, 7.261, 15.165], [4.914, 2.227, 15.052], [2.432, 8.056, 18.99], [8.534, 6.482, 15.737], [4.167, 1.216, 16.526], [1.432, 7.67, 13.833], [1.865, 9.919, 12.449], [1.86, 4.796, 12.348], [6.787, 4.429, 14.678], [6.679, 5.941, 15.951], [9.434, 2.848, 18.677], [7.601, 4.294, 19.876], [5.544, 2.036, 18.113]]}, "run_times": ["melt and quench of 2 cells with the learned potential PET-MAD, 64 runs (168 atoms): 2,061 to 4,903 s each on 4 vCPUs (AMD EPYC, Intel Xeon).", "r²SCAN relaxation, 128 runs (168 atoms): 101 to 600 s each on 16 vCPUs (AMD EPYC, Intel Xeon).", "HSE06 single point, 4 runs (168 atoms): 434 to 776 s each on 16 vCPUs (AMD EPYC, Intel Xeon)."]}